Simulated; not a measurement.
{"formula": "La4NiSb", "space_group": "P2_1/m", "property": "Mössbauer parameters", "of": {"nucleus": "121Sb"}, "method": {"name": "r²SCAN", "program": "dft", "known_error": "These runs use the DFT code's usual PAW data, as the ground state did."}, "notes": ["The parameters are for atoms at rest. Velocities are for the γ ray of 37.13 keV. The coupling is eQVzz, for the ground level's tabulated quadrupole moment Q of −543 mb (Stone, IAEA, INDC(NDS)-0833, 2021).", "The hyperfine field rests on the calculated magnetic order, leaves out its orbital and dipolar parts, and isn't given as a value. At Sb in Pd₂MnSb it was 15% too large (Phys. Rev. C 13, OSTI 7362589).", "Spin–orbit coupling is left out, which can move the gradients at and beside Sb. In our tests it moved some heavy elements' by next to nothing, and Bi's in Bi₂Se₃ by over half.", "The gradients are those of the magnetic state, whose order, uneven filling of the orbitals or slight distortion can give a site a gradient or an asymmetry that the structure's symmetry forbids."], "caution": "The crystal's structure or ground state is in some doubt; see the notes after the results.", "values": {"sites": {"Sb": {"isomer_shift_mm_per_s": 1.1, "quadrupole_coupling_mm_per_s": 3.67, "Vzz_1e21_V_per_m2": -8.37, "asymmetry": 0.22, "Vzz_axis": "at 32° to its shortest bond (to La)", "contact_hyperfine_field_T": null}}}, "structure": {"cell": {"a": 6.594, "b": 7.091, "c": 8.266, "beta": 93.88}, "sites": [["La", "2e", 0.0669, 0.25, 0.0766], ["La", "2e", 0.8518, 0.25, 0.6173], ["La", "4f", 0.4021, 0.5013, 0.7884], ["Ni", "2e", 0.6627, 0.25, 0.9367], ["Sb", "2e", 0.2957, 0.25, 0.4475]], "relaxed_in": "r²SCAN", "starting_structure": "a calculated one from the Alexandria database"}, "ground_state": {"method": "r²SCAN", "program": "dft", "energy_above_hull_meV_per_atom": 70, "magnetic_order": "antiferromagnetic"}, "notes_on_the_results": {"notes": ["At Sb the calculation gives a contact hyperfine field of size 7.3 T.", "The isomer shift is against InSb, from the density at the nucleus by a straight line that is fitted to the measured shifts of 16 sites. How well it ranks similar crystals hasn't been tested.", "The remaining notes are on the crystal's structure and ground state.", "DFT often gives a metal weak moments that the real one lacks, so this one's may not be real."]}, "run_times": {"this_property": ["r²SCAN single point with electric field gradients (12 atoms, 504 k-points, spin-polarised): 8.1 min on 16 vCPUs (Intel Xeon).", "r²SCAN single point with electric field gradients on a coarser k-mesh as a check (12 atoms, 252 k-points, spin-polarised): 6.0 min on 16 vCPUs (Intel Xeon).", "Together these used 3.8 vCPU-hours."]}}